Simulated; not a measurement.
{"formula": "BaCaSnSb2", "space_group": "Cmc2_1", "property": "lattice thermal conductivity", "of": {"temperature_K": 600}, "method": {"name": "the phonons' Boltzmann equation with three-phonon, four-phonon and isotope scattering, and wave-like tunnelling between branches, on forces from r²SCAN+rVV10", "program": "The DFT code, phono3py 4.13 and FourPhonon 1.3, with our own scripts for the force constants", "known_error": "In our tests near 300 K, some in PBEsol, crystals that were too anharmonic for this method or had imaginary modes came out at 0.3 to 4 times the measured value."}, "notes": ["The crystal is taken as perfectly ordered, and any mixing of its elements on one kind of site, as in a solid solution, would usually lower the conductivity, and greatly if their masses differ widely.", "An element's sites are numbered in the order in which the structure lists them.", "Wavevectors q are in the reciprocal axes of the conventional cell.", "The values leave out spin–orbit coupling.", "The remaining notes are on the crystal's structure and ground state.", "The ground state's two gaps alone don't show whether spin–orbit coupling has inverted the bands.", "With spin–orbit coupling a gap in r²SCAN+rVV10 is usually too narrow, unless the bands are inverted, so it needn't be nearer the real one than the gap without."], "caution": "Some of these results are doubtful; see the notes after them.", "structure": {"cell": {"a": 4.923, "b": 20.054, "c": 7.078}, "sites": [["Ba", "4a", 0, 0.2084, 0], ["Ca", "4a", 0, 0.4261, 0.107], ["Sn", "4a", 0, 0.0443, 0.2737], ["Sb", "4a", 0, 0.1671, 0.5112], ["Sb", "4a", 0, 0.4176, 0.5556]], "relaxed_in": "r²SCAN+rVV10", "starting_structure": "a calculated one from the Open Quantum Materials Database"}, "values": {"conductivity_W_per_m_K": null}, "ground_state": {"method": "r²SCAN+rVV10", "program": "dft", "energy_above_hull_meV_per_atom": 62, "magnetic_order": "none"}, "notes_on_the_results": {"notes": ["The conductivity isn't settled, since in displacements as large as thermal motion's at 600 K the cubic forces are 33.9% of the harmonic ones, and we trust force constants of the lattice at rest only up to 30%. The fitted force constants give no imaginary phonon.", "Its phonons' widths are on average 9.3% of their frequencies, where we trust this perturbation theory only up to 8%. The solution itself came to 0.47 W/(m K), as a mean over directions. That and the figures below may be far off, and count as no values. In our tests, crystals that were too anharmonic mostly came out at 0.4 to 0.9 times their measured conductivities, but CuI at 4 times. The force constants were fitted to the forces in 142 randomly displaced supercells, without the long-range forces of Born charges, which couldn't be calculated.", "By direction, the solution came to 0.55 W/(m K) along a, 0.39 along b and 0.47 along c.", "The heat capacity is 1.18 MJ/(m³ K). In displacements as large as classical thermal motion's, the cubic forces are 34% of the harmonic ones. The strongest bonds set that figure, which says little of a loosely held atom. Over all the modes, most of which carry little heat, the phonons' widths are on average 9.3% of their frequencies. Four-phonon collisions make 17% of the scattering of those that carry the heat.", "Half of the heat is carried by phonons below 24 cm⁻¹, and nine tenths below 70, in a spectrum that reaches 192 and whose widest gap runs from 136 to 148. Half is carried by free paths of over 8.8 nm, in modes that hold 0.61% of the heat capacity. Half is carried by phonons that are faster than 1.6 km/s, and half by those that live longer than 5.2 ps. These medians follow whichever modes still carry the heat, so more scattering can raise them.", "By frequency, in steps of 10 cm⁻¹ from zero, the shares of the heat are 13, 24, 25, 12, 7, 5, 3, 3, 2 and 2%, with 3% above 100. By branch, counted from the lowest at each wavevector, the first 6 carry 24, 25, 26, 5, 3 and 2%, and the other 24 together 15%.", "These are the 8 modes with the largest shares of the heat on this mesh of 990 wavevectors, each with its number of equivalent wavevectors, its frequency, speed and lifetime, and their joint share: branch 2 at q = (0, 0, 1/11), ×2, 8 cm⁻¹, 1.9 km/s, 78 ps, 3.3%; branch 1 at q = (1/15, 0, 0), ×2, 8 cm⁻¹, 2.1 km/s, 55 ps, 3.3%; branch 3 at q = (1/15, 0, 1/11), ×4, 21 cm⁻¹, 3.2 km/s, 14 ps, 3.2%; branch 3 at q = (1/15, 0, 0), ×2, 15 cm⁻¹, 3.2 km/s, 20 ps, 2.7%; branch 3 at q = (0, 1/3, 1/11), ×4, 21 cm⁻¹, 2.9 km/s, 12 ps, 2.5%; branch 3 at q = (1/15, 1/3, 1/11), ×8, 27 cm⁻¹, 3.0 km/s, 5.7 ps, 2.3%; branch 3 at q = (0, 1/3, 0), ×2, 18 cm⁻¹, 3.1 km/s, 13 ps, 2.2%; branch 3 at q = (0, 0, 1/11), ×2, 12 cm⁻¹, 2.8 km/s, 19 ps, 1.8%. The modes nearest Γ also stand for the longer waves that the mesh misses, so their shares, and those of the lowest frequencies, depend on the mesh. The four-phonon rates are sampled at random, so the lifetime and share of a mode that is scattered mostly that way can be far off.", "It would be 14% higher without four-phonon scattering, the same with one isotope of each element, and the same by relaxation times. Tunnelling between modes gives 34% of it, or 0.16 W/(m K), which is left out of the shares of the heat above. Our own correction for the longest sound waves, which phono3py's mesh samples poorly, gives 9% of the conductivity. In grains of 100 nm, whose walls scatter every phonon, it is 0.42 W/(m K), or 89% as much. That includes 0.16 W/(m K) of tunnelling, which was calculated again with the walls' scattering added to the modes' widths. Of the heat in those grains, tunnelling aside, half is carried below 27 cm⁻¹ and nine tenths below 77, and the lowest three branches carry 70%. With tunnelling, the conductivity within such a grain is 0.49 W/(m K) along a, 0.35 along b and 0.41 along c. Tunnelling isn't calculated again for the mean values without four-phonon scattering and with one isotope of each element, but is held at 0.16 W/(m K).", "By the fitted force constants, the lowest optical mode at Γ is 38 cm⁻¹, moving the atoms mostly along c, with 51% of its kinetic energy on Sb (34% on Sb2 and 18% on Sb1), 29% on Sn and 11% on Ca; and the lowest mode of the waves that double the cell, at q = (1/2, 1/2, 1/2), is 18 cm⁻¹, with 52% of its kinetic energy on Sb (45% on Sb2), 25% on Sn and 23% on Ca. Under 40 cm⁻¹ the fit can be off by tens of cm⁻¹, and can hide a weak instability. A mode can be low because its atoms are heavy, so these shares needn't show which atom is held most loosely.", "At 600 K its phonons are strongly damped. Heat then also shifts their frequencies, which is left out, and can change the value by a third or more.", "A separate calculation of its harmonic spectrum, by frozen waves, found no imaginary mode at its own wavevectors.", "The remaining notes are on the crystal's structure and ground state.", "In r²SCAN+rVV10, a gap as narrow as this crystal's is often half the real one, or less."]}, "run_times": {"this_property": ["Drawing of randomly displaced supercells: 1 s on 4 vCPUs (AMD EPYC).", "r²SCAN+rVV10 single point, 146 runs: from 9 s (30 atoms, 12 k-points) to 1.8 min (50 atoms, 40 k-points) on 16 vCPUs, summing to 66 min.", "phono3py and FourPhonon, phonon Boltzmann transport with three-phonon scattering and randomly sampled four-phonon processes, after a fit of force constants to given forces (10 atoms, 990 three-phonon q-points): 4.9 min on 16 vCPUs (AMD EPYC).", "Together these used 19 vCPU-hours."]}}